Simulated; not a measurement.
{"formula": "RbIr2F11", "space_group": "Ibam", "property": "orbital make-up of the electronic states", "method": {"name": "r²SCAN, with Löwdin's projections of the states", "program": "our DFT code", "known_error": "In our tests on 61 crystals, our DFT code and VASP agreed within 0.05 eV on a centre and 1 point on a share nine times in ten, but another choice of orbitals often changes a share by 10 to 60% of itself, and typically moves a centre by 0.1 eV, or by 0.3 for an early metal's d and 0.7 for a metal's p."}, "notes": ["Our DFT code projects the states on free atoms' orbitals, made orthogonal by Löwdin's method, and our own script averages over energy, so counts and shares are approximate.", "A shell's centre is the mean energy of the middle 80% of its filled states, over all its element's atoms, and its marks are the means around their 10% and 90% points. Its count includes its share of the bonds, so a formally empty shell has one too.", "What a shell has below the lowest energy that is counted, as in the 2s bands of N, O and F, is left out, so its count can be short.", "Energies are from the valence-band top, and states are counted down to −12 eV, or −17 for Rb 4p. A shell may have gaps between its marks, so its centre is a mean and needn't be a level. Weight in a distant band can pull a mark far out, and the centre too.", "The shares of the highest filled and the lowest empty state are means over any states that are degenerate with them. Those within 0.3 eV can differ, since a flatter band nearby can outweigh that state.", "The rest of the states lies in shells that aren't named, such as most elements' outer s, or in no orbital, as between the atoms. Most metals' empty p shells aren't projected on, so their neighbours' counts and shares take in part of that weight.", "These states are calculated without spin–orbit coupling, which would split Ir 5d and Rb 4p, and could mix or swap the make-up of the band edges.", "The remaining notes are on the crystal's structure and ground state.", "The ground state's two gaps alone don't show whether spin–orbit coupling has inverted the bands.", "With spin–orbit coupling a gap in r²SCAN is usually too narrow, unless the bands are inverted, so it needn't be nearer the real one than the gap without.", "The magnetic orders were compared without spin–orbit coupling, which is strong on Ir, and can change which is lowest.", "r²SCAN can choose the wrong magnetic order, or give one to a crystal that really has none."], "caution": "The crystal's structure or ground state is in some doubt; see the notes after the results.", "values": {"filled_shells": {"Rb 4p": {"electrons_per_atom": 6.0, "centre_eV": -8.44, "lower_mark_eV": -8.5, "upper_mark_eV": -7.6}, "Ir 5d": {"electrons_per_atom": 6.0, "centre_eV": -4.7, "lower_mark_eV": -7.5, "upper_mark_eV": -0.4}, "F 2p": {"electrons_per_atom": 5.5, "centre_eV": -4.24, "lower_mark_eV": -6.9, "upper_mark_eV": -2.3}}, "shares_within_0.3_eV_of_the_valence_band_top_percent": {"Ir 5d": 58, "F 2p": 41, "the rest": 1}, "shares_within_0.3_eV_of_the_conduction_band_bottom_percent": {"Ir 5d": 59, "F 2p": 39, "the rest": 1}, "shares_of_the_highest_filled_state_percent": {"Ir 5d": 58, "F 2p": 41, "the rest": 1}, "shares_of_the_lowest_empty_state_percent": {"Ir 5d": 59, "F 2p": 39, "the rest": 1}}, "structure": {"cell": {"a": 9.32, "b": 9.634, "c": 11.426}, "sites": [["Rb", "4a", 0, 0, 0.25], ["Ir", "8j", 0.1369, 0.3428, 0], ["F", "4d", 0.5, 0, 0], ["F", "8j", 0.237, 0.6941, 0], ["F", "16k", 0.0292, 0.2535, 0.1165], ["F", "16k", 0.2459, 0.4309, 0.1165]], "relaxed_in": "r²SCAN", "starting_structure": "a calculated one from the Alexandria database"}, "ground_state": {"method": "r²SCAN", "program": "our DFT code", "energy_above_hull_meV_per_atom": 17, "magnetic_order": "antiferromagnetic", "kind_of_order_is_decided_in_this_method": false}, "notes_on_the_results": {"notes": ["The highest energy at which Rb 4p holds most of the states is −8.35 eV, and the next band begins 0.85 eV above that.", "The remaining notes are on the crystal's structure and ground state.", "The magnetic order is undecided, since the lowest states are too close to rank with confidence.", "The gap depends on the order: in r²SCAN and on the same k-points, another state, with a net moment of 4.0 μB per formula unit, has a gap that is 0.14 eV narrower.", "Without a U, the gap in r²SCAN of a compound with moments on an open d shell can be several times too narrow.", "By the formula's charges, its Ir has four 5d electrons, and in an octahedron spin–orbit coupling usually leaves such an ion with no moment (J = 0). So the real crystal may well have no moments on Ir, and no order of them. In our tests K₂OsBr₆ and Ba₂YIrO₆ kept their moments even with the coupling, though both are really non-magnetic (Warzanowski et al., doi:10.1103/PhysRevB.108.125120, 2023; and Hammerath et al., arXiv:1707.06027, 2017)."]}, "run_times": {"this_property": ["Our DFT code, r²SCAN single point with density of states (28 atoms, 5×5×5 k-mesh, 9×9×9 k-mesh for the density of states, spin-polarised): 2.1 min on 16 vCPUs (AMD EPYC)."]}}